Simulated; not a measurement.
{"formula": "Ag2SO4", "space_group": "Fddd", "property": "surface energy and band edges", "of": {"face": "(0 0 1)", "termination": "2 O, with Ag2S at 0.86 Å beneath it as cut"}, "method": {"name": "r²SCAN on a slab, with HSE06 for the band edges that are marked so", "program": "dft", "known_error": "In our tests on ten faces, ionisation energies were on average 0.4 eV off in HSE06 and 0.8 in r²SCAN, and up to 1.1 and 1.7 too low (MgO), and seven faces' affinities 0.3 and 0.4 eV off on average, and up to 0.9 and 1.2; the surface energy is untested."}, "notes": ["The band edges are the crystal's own, and leave out the face's states in the gap.", "The cut breaks 13.1 Ag–O (2.36 Å) bonds per nm², for the two new faces together.", "The slab is bare and stoichiometric. A learned potential (PET-OMat) chose its cut and starting positions, from which r²SCAN relaxed it, with its middle held. A reconstruction may have been missed.", "The remaining notes are on the crystal's structure and ground state.", "r²SCAN puts Cu's and Ag's filled d levels too high, so such a compound's gap is typically 0.8 to 1.5 eV too narrow, and can close."], "caution": "The crystal's structure or ground state is in some doubt; see the notes after the results.", "values": {"surface_energy_J_per_m2": 0.39, "ionisation_energy_eV": 6.25, "electron_affinity_eV": 4.56, "ionisation_energy_hse06_eV": 7.12, "electron_affinity_hse06_eV": 4.11, "gap_at_face_eV": 1.55, "empty_surface_states_below_conduction_bottom_eV": 0.14, "tensile_surface_stress_averaged_over_directions_N_per_m": 1.9, "outer_atoms_move_out_from_slab_middle_A": {"O": 0.02}}, "structure": {"origin_choice": 2, "cell": {"a": 5.573, "b": 10.963, "c": 12.541}, "sites": [["Ag", "16f", 0.125, 0.4263, 0.125], ["S", "8a", 0.125, 0.125, 0.125], ["O", "32h", 0.0267, 0.2955, 0.4436]], "relaxed_in": "r²SCAN", "starting_structure": "a measured one from the Crystallography Open Database", "slab": {"atoms": 42, "thickness_A": 18.8, "surface_cell": {"a": 5.57, "b": 6.15, "gamma": 63.1}}}, "ground_state": {"method": "r²SCAN", "program": "dft", "energy_above_hull_meV_per_atom": 0, "magnetic_order": "none"}, "notes_on_the_results": {"notes": ["The remaining notes are on the crystal's structure and ground state.", "Its cell's b ends 7% longer than in the measured structure from which it began, which is beyond the usual error."]}, "run_times": {"this_property": ["The learned potential PET-OMat, first guess at the structure, which DFT may not use (14 atoms): 8 s on 4 vCPUs (Intel Xeon).", "The learned potential PET-OMat, screening and relaxations of candidate slabs, 3 runs (at most 128 atoms): from 86 s (1 face) to 12 min (13 faces) on 16 vCPUs (AMD EPYC), summing to 16 min.", "r²SCAN relaxation in a fixed cell, 6 runs (9 k-points, cell with vacuum): from 12 s (28 atoms, 7 steps) to 49 s (70 atoms, 7 steps) on 16 vCPUs (AMD EPYC), summing to 2.6 min.", "r²SCAN single point, 4 runs (cell with vacuum): from 15 s (42 atoms, 16 k-points) to 35 s (70 atoms, 12 k-points) on 16 vCPUs (AMD EPYC), summing to 92 s.", "r²SCAN single point, 8 runs: from 10 s (14 atoms, 4×4×4 k-mesh) to 39 s (28 atoms, 16 k-points, cell with vacuum) on 4 vCPUs (AMD EPYC), summing to 2.5 min.", "r²SCAN single point with band energies, 3 runs (cell with vacuum): from 37 s (42 atoms, 12 k-points, bands at 29 k-points) to 49 s (70 atoms, 12 k-points, bands at 20 k-points) on 16 vCPUs (AMD EPYC), summing to 2.1 min.", "r²SCAN single point with band energies, 2 runs (14 atoms, bands at 1 k-point): 6 s (45 k-points) and 7 s (4×4×4 k-mesh) on 4 vCPUs (AMD EPYC).", "HSE06 single point with band energies (14 atoms, 4×4×4 k-mesh, bands at 1 k-point): 17 s on 16 vCPUs (AMD EPYC).", "HSE06 single point, 3 runs (cell with vacuum): from 23 s (28 atoms, 6 k-points) to 41 s (42 atoms, 4 k-points) on 16 vCPUs (AMD EPYC), summing to 1.7 min.", "Together these used 6.8 vCPU-hours.", "These runs were for 3 cuts of its faces together."]}}